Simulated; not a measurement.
{"formula": "Lu2Te5O13", "space_group": "P-1", "property": "one free layer's structure and bands, and the energy to peel it off the crystal", "method": {"name": "r²SCAN+rVV10, with HSE06 for the gap that is marked so", "program": "dft", "known_error": "In our tests its exfoliation energies lay within the wide scatter of measurements for three crystals and 35% under the one measurement for a fourth, the gaps of 11 monolayers were on average a fifth narrower than tunnelling spectra give on a substrate (which itself narrows them), and the ionisation energies of three dichalcogenides were within 0.15 eV of the usual values on a substrate, so that with the narrow gaps their affinities came out 0.4 to 0.6 eV too large, while wide-gap BN's ionisation energy was 1.5 eV too small. Those tests were all without HSE06."}, "notes": ["Here k is in the reciprocal vectors of the layer's cell.", "The layer's other figures leave out spin–orbit coupling.", "The shortest contact between the crystal's layers is Te–O.", "The layer was relaxed with about 14 Å of vacuum between its images, keeping its symmetry, and wasn't tested for distortions or unstable vibrations. Its cell is converged to about 0.3% by its stress, with any steps made between relaxations in fixed cells.", "The space group and the ground state are the bulk crystal's, as are the sizes of the errors in the later notes, though their warnings about the method hold for the layer too.", "The remaining notes are on the crystal's structure and ground state.", "The gap in r²SCAN+rVV10 is typically 20 to 30% too narrow, by our tests."], "caution": "Some of these results are doubtful; see the notes after them.", "values": {"exfoliation_energy_meV_per_Å2": 49.2, "exfoliation_energy_meV_per_atom": 69, "layer_band_gap_eV": 3.58, "layer_gap_is_direct": null, "layer_least_direct_gap_eV": 3.62, "layer_least_direct_gap_at": "k = (0.5, 0)", "layer_band_gap_hse06_eV": 4.41, "layer_band_gap_with_spin_orbit_eV": 3.51, "layer_ionisation_energy_eV": 5.76, "layer_electron_affinity_eV": 2.18, "layer_magnetic_order": "none", "layer_thickness_between_outermost_nuclei_Å": 10.69, "layer_strain_when_freed_percent": {"least": -0.1, "greatest": 0.4}, "layer_spacing_in_the_crystal_Å": 10.4, "shortest_contact_between_layers_Å": 2.66}, "structure": {"free_layer": {"layer_group_in_its_standard_setting": "p-1", "cell": {"a": 6.85, "b": 8.552, "gamma": 105.16}, "columns": ["element", "x", "y", "height_Å"], "atoms": [["Lu", 0.0255, 0.7588, -2.541], ["Lu", 0.564, 0.963, -1.909], ["Lu", 0.436, 0.037, 1.909], ["Lu", 0.9745, 0.2412, 2.541], ["Te", 0.7649, 0.8721, -5.347], ["Te", 0.8756, 0.2959, -3.736], ["Te", 0.4653, 0.5834, -3.107], ["Te", 0.1376, 0.146, -1.073], ["Te", 0.7127, 0.3796, -0.288], ["Te", 0.2873, 0.6203, 0.288], ["Te", 0.8624, 0.854, 1.073], ["Te", 0.5347, 0.4166, 3.107], ["Te", 0.1244, 0.7041, 3.736], ["Te", 0.2351, 0.1279, 5.347], ["O", 0.581, 0.6706, -5.005], ["O", 0.9957, 0.844, -4.564], ["O", 0.6903, 0.0003, -4.03], ["O", 0.961, 0.5086, -3.165], ["O", 0.3397, 0.7519, -2.983], ["O", 0.0865, 0.2232, -2.913], ["O", 0.6811, 0.2297, -2.401], ["O", 0.6953, 0.7185, -2.303], ["O", 0.2499, 0.9949, -1.92], ["O", 0.3582, 0.5075, -1.253], ["O", 0.8797, 0.9904, -1.05], ["O", 0.0615, 0.6786, -0.42], ["O", 0.47, 0.8264, -0.006], ["O", 0.53, 0.1736, 0.006], ["O", 0.9385, 0.3214, 0.42], ["O", 0.1203, 0.0096, 1.05], ["O", 0.6418, 0.4925, 1.253], ["O", 0.7501, 0.0051, 1.92], ["O", 0.3047, 0.2815, 2.303], ["O", 0.3189, 0.7703, 2.401], ["O", 0.9135, 0.7768, 2.913], ["O", 0.6603, 0.2481, 2.983], ["O", 0.039, 0.4914, 3.165], ["O", 0.3097, 0.9997, 4.03], ["O", 0.0043, 0.156, 4.564], ["O", 0.419, 0.3294, 5.005]], "relaxed_in": "r²SCAN+rVV10"}, "bulk_crystal": {"cell": {"a": 6.829, "b": 8.556, "c": 10.418, "alpha": 88.34, "beta": 86.54, "gamma": 74.73}, "sites": [["Lu", "2i", 0.0001, 0.2603, 0.2614], ["Lu", "2i", 0.449, 0.47, 0.3193], ["Te", "2i", 0.1277, 0.3493, 0.6038], ["Te", "2i", 0.1579, 0.8042, 0.1354], ["Te", "2i", 0.2717, 0.3964, 0.9809], ["Te", "2i", 0.2913, 0.8802, 0.4706], ["Te", "2i", 0.4371, 0.9054, 0.8025], ["O", "2i", 0.0403, 0.3517, 0.0648], ["O", "2i", 0.0569, 0.821, 0.5363], ["O", "2i", 0.0631, 0.2694, 0.78], ["O", "2i", 0.0636, 0.0168, 0.193], ["O", "2i", 0.1286, 0.4931, 0.3989], ["O", "2i", 0.2325, 0.5012, 0.6837], ["O", "2i", 0.3135, 0.7354, 0.7905], ["O", "2i", 0.3266, 0.2255, 0.2788], ["O", "2i", 0.3375, 0.7374, 0.2685], ["O", "2i", 0.3362, 0.5129, 0.1156], ["O", "2i", 0.3446, 0.985, 0.6226], ["O", "2i", 0.4577, 0.1916, 0.0177], ["O", "2i", 0.4683, 0.6716, 0.4986]], "relaxed_in": "r²SCAN+rVV10", "starting_structure": "a measured one from the Crystallography Open Database"}}, "ground_state": {"method": "r²SCAN+rVV10", "program": "dft", "energy_above_hull_meV_per_atom": 1, "magnetic_order": "none"}, "notes_on_the_results": {"notes": ["The layer's gap comes out indirect, with its valence top at k = (0.5, 0) and its conduction bottom at a point near k = (0.07, −0.25), but by under 0.1 eV, too little for the method to settle.", "In HSE06, by the DFT code, at the same positions and without spin–orbit coupling, the layer's gap is 4.41 eV, direct or nearly so. The crystal's gap in HSE06 is 4.16 eV.", "In the DFT code's r²SCAN+rVV10, the layer's gap is 3.51 eV with spin–orbit coupling and 3.58 eV without."]}, "run_times": {"this_property": ["r²SCAN+rVV10 single point, 12 runs (40 atoms): from 12 s (9 k-points, cell with vacuum) to 26 s (36 k-points) on 16 vCPUs, summing to 3.6 min.", "r²SCAN+rVV10 relaxation in a fixed cell, 5 runs (40 atoms, 12 k-points, cell with vacuum): from 37 s (9 steps) to 51 s (11 steps) on 16 vCPUs (AMD EPYC), summing to 3.4 min.", "r²SCAN+rVV10 single point with band energies, 6 runs (40 atoms, 12 k-points, cell with vacuum): from 43 s (bands at 30 k-points) to 61 s (bands at 45 k-points) on 16 vCPUs (AMD EPYC), summing to 5.3 min.", "HSE06 single point with band energies (40 atoms, 6 k-points, bands at 2 k-points, cell with vacuum): 49 s on 32 vCPUs (AMD EPYC).", "HSE06 single point with band energies (40 atoms, 12 k-points, bands at 5 k-points): 51 s on 16 vCPUs (AMD EPYC).", "r²SCAN+rVV10+SOC single point with band energies (40 atoms, 9 k-points, bands at 14 k-points, cell with vacuum): 72 s on 16 vCPUs (AMD EPYC).", "Together these used 4.3 vCPU-hours."]}}